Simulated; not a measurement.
{"formula": "TaNb6W", "space_group": "Amm2", "property": "Bader charges", "method": {"name": "r²SCAN, with Bader's analysis of the density", "program": "our DFT code", "known_error": "In our tests on over 100 crystals, our DFT code's and VASP's mean charges of an element differed by 0.01 e in the median, and by about 0.3 e at most, in perchlorates, where our DFT code's match a calculation with all the electrons."}, "notes": ["Sites are numbered by element in the order of the structure's list, and are given only where an element's atoms differ by 0.05 e or more.", "A Bader charge is not an oxidation state: in a salt it's usually smaller, and in an alloy it also counts how the atoms share the space.", "Our own script averages the atoms' charges, and gives any maximum of the density on a bond between two like atoms of a non-metal or metalloid to those atoms.", "Electrons between the atoms, as in an electride, count as an atom's unless the density has a maximum there.", "The values leave out spin–orbit coupling."], "values": {"mean_charges_e": {"Ta": -0.09, "Nb": 0.18, "W": -1.01}, "charges_of_unlike_sites_e": {"Nb1": 0.11, "Nb2": 0.12, "Nb3": 0.22, "Nb4": 0.21}, "mean_basin_volumes_Å3": {"Ta": 18.6, "Nb": 16.9, "W": 21.4}}, "structure": {"cell": {"a": 4.636, "b": 6.577, "c": 9.283}, "sites": [["Ta", "2a", 0, 0, 0], ["Nb", "2a", 0, 0, 0.5001], ["Nb", "2b", 0.5, 0, 0.2469], ["Nb", "4d", 0, 0.2456, 0.7498], ["Nb", "4e", 0.5, 0.2474, 0.5001], ["W", "2b", 0.5, 0, 0.7524]], "relaxed_in": "r²SCAN", "starting_structure": "a calculated one from the Alexandria database"}, "ground_state": {"method": "r²SCAN", "program": "our DFT code", "energy_above_hull_meV_per_atom": 24, "magnetic_order": "none"}, "notes_on_the_results": {"notes": ["The remaining notes are on the crystal's structure and ground state.", "Another structure of this formula, one from OQMD in space group P4/mmm, lies 5 meV per atom below the crystal."]}, "run_times": {"this_property": ["Our DFT code, r²SCAN single point with Bader charges (8 atoms, 648 k-points): 75 s on 4 vCPUs (Intel Xeon)."]}}